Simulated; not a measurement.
{"formula": "La3Ru2Zn9", "space_group": "Immm", "property": "Bader charges", "method": {"name": "r²SCAN, with Bader's analysis of the density", "program": "our DFT code", "known_error": "In our tests on over 100 crystals, our DFT code's and VASP's mean charges of an element differed by 0.01 e in the median, and by about 0.3 e at most, in perchlorates, where our DFT code's match a calculation with all the electrons."}, "notes": ["Sites are numbered by element in the order of the structure's list, and are given only where an element's atoms differ by 0.05 e or more.", "A Bader charge is not an oxidation state: in a salt it's usually smaller, and in an alloy it also counts how the atoms share the space.", "Our own script averages the atoms' charges, and gives any maximum of the density on a bond between two like atoms of a non-metal or metalloid to those atoms.", "Electrons between the atoms, as in an electride, count as an atom's unless the density has a maximum there."], "values": {"mean_charges_e": {"La": 1.32, "Ru": -0.78, "Zn": -0.27}, "charges_of_unlike_sites_e": {"Zn1": -0.07, "Zn2": -0.24, "Zn3": -0.34}, "mean_basin_volumes_Å3": {"La": 22.4, "Ru": 19.4, "Zn": 17.5}}, "structure": {"cell": {"a": 4.44, "b": 9.652, "c": 12.299}, "sites": [["La", "2a", 0, 0, 0], ["La", "4i", 0, 0, 0.3027], ["Ru", "4h", 0, 0.1634, 0.5], ["Zn", "2d", 0.5, 0, 0.5], ["Zn", "8l", 0, 0.2828, 0.1163], ["Zn", "8l", 0, 0.3465, 0.3453]], "relaxed_in": "r²SCAN", "starting_structure": "a calculated one from the Alexandria database"}, "ground_state": {"method": "r²SCAN", "program": "our DFT code", "energy_above_hull_meV_per_atom": 52, "magnetic_order": "none"}, "run_times": {"this_property": ["Our DFT code, r²SCAN single point with Bader charges (14 atoms, 375 k-points): 23 s on 16 vCPUs (AMD EPYC)."]}}